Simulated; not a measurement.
{"subject": "Diffusion of one Y adatom on monolayer 1T-PtS₂", "series": ["Adatoms on monolayer 1T-PtS₂, in which the adatom changes", "Y adatoms on free-standing monolayers, in which the monolayer changes"], "substrate": "The cell has Pt₁₆S₃₂ and one adatom, in 14.09 × 14.09 Å at 60°, and is 18.0 Å high. The sheet is free-standing, with no atom held, and its unstrained r²SCAN+rVV10 lattice constant is 3.523 Å. The clean slab was relaxed in each semilocal method, also from one random shake, which found nothing lower by over 0.02 eV.", "method": {"r²SCAN+rVV10": "Plane-wave PAW in our DFT code, with a cutoff of 570 eV (the middle of a smooth one), 2 × 2 k-points centred on Γ, Gaussian smearing of 0.01 eV extrapolated to zero, and a dipole correction. Spin is collinear, with a free moment. Each site and saddle is converged to 0.03 eV/Å on DFT's own forces, and each saddle's DFT curvature along its path is negative or nearly zero, unless a doubt says otherwise. Forces had an SCF tolerance of 1e-6 eV an atom, which is looser than the default. Each energy had the default, and the program's search for lower electronic states.", "rev-vdW-DF2": "Converged in the same way at its own lattice constant (+0.8%), with a cutoff of 420 eV. Its points began at r²SCAN+rVV10's, and it had no search of its own for other sites or paths.", "PBEsol": "Converged in the same way at its own lattice constant (+0.3%), with a cutoff of 420 eV. Its points began at r²SCAN+rVV10's, and it had no search of its own for other sites or paths.", "HSE06+D3(BJ)": "Single points on r²SCAN+rVV10's structures, at 420 eV, with the search for lower electronic states. D3 has its published weights, under which its coefficients can jump along a path, so the barriers are HSE06's without it. Only each route's highest saddle was repeated.", "search": "The learned potential PET-MAD-S v1.6.0 and then PET-OMat-S v1.0.0, corrected to this case's 113 r²SCAN+rVV10 points, proposed the structures. From 8 unlike places it found 5 sites and traced 23 paths between sites. Exchange with the surface's atoms isn't covered. Every energy here is DFT's, but which sites a saddle joins, and the stability of each point in other directions, rest on that corrected potential.", "left_out": "The energies have no zero-point or thermal part, and no spin–orbit coupling. The cell is neutral, and the surface has no defects but those named."}, "known_errors": ["Against 87 measured barriers on flat faces, mostly of metals, r²SCAN+rVV10's median error is 26% (0.08 eV), more often too high than too low, which misses our mark of 20%. Between cases that share an adatom or a substrate and differ by over 0.1 eV, it has the right order in 169 of 186 pairs, with a mean error of 47% of the mean difference. The measurements have errors too, and those of different laboratories sometimes differ severalfold. Only 9 of them aren't on metals (Ge(001), Si(001), TiO2(110), graphene), and there the median error is 31% (0.09 eV), or 26% in PBEsol.", "Against 26 measured adsorption energies of metal atoms, nearly all on metals, r²SCAN+rVV10's median error is 26% (0.53 eV; always guessing the measured median gives 15%), and it binds too strongly in 21. That misses our mark of 10%.", "A harder search from other starts, begun on another potential, was made for 10 random cases of this sort. It changed 1 of 8 barriers by over 0.03 eV (+0.03 eV), and 1 more had a value in only one of the searches. Rearranged structures are only met by chance, and it met one over 0.1 eV below the usual search's lowest in none of those cases. In one its lowest site was 0.4 eV (15%) higher.", "In 5 random cases on sheets, a wider cell changed barriers by a mean of 0.01 eV (2% of their mean size) and at most 0.02 eV, and adsorption energies by a mean of 0.03 eV (1% of their mean size) and at most 0.08 eV. In 1 case the larger cell gave no barrier."], "meanings": "An adsorption energy is from the clean slab and the free atom, and is negative where the atom binds. A barrier for hopping is the highest saddle on the lowest route that was found from the adatom's lowest site to a copy of it, less that site's energy. A structure counts as rearranged, and not as a site, if an atom of the slab has left its place, or if the adatom lies over 2 Å below where it would touch the slab from above (by covalent radii).", "doubts": ["Some of these results are doubtful; see the notes after them."], "energies_eV": {"barrier for hopping, in the easiest direction": {"r²SCAN+rVV10": 0.441, "rev-vdW-DF2": 0.403, "PBEsol": 0.49, "HSE06": 0.562}, "adsorption energy": {"r²SCAN+rVV10": -4.846, "rev-vdW-DF2": -4.653, "PBEsol": -4.931, "HSE06+D3(BJ)": -5.169}, "adsorption energy in the rearranged structure": {"r²SCAN+rVV10": -6.272}}, "agreement_between_methods": ["The barrier for hopping spans 0.159 eV among these 4 methods, or 34% of their mean size.", "The adsorption energy spans 0.516 eV among these 4 methods, or 11% of their mean size.", "They agree on the sign of each energy that more than one of them gives."], "second_code": "r²SCAN+rVV10 single points in VASP, on our DFT code's structures in that functional, at 600 eV and with its own PAW datasets, put the barrier for hopping in the easiest direction at 0.438 eV. That is -0.003 eV (-1%) from our DFT code's, and VASP's largest force on a free atom is 0.03 eV/Å.", "routes_in_r²SCAN+rVV10": {"barrier for hopping, in the easiest direction": "Routes of this height span the whole plane. On the corrected potential one of them has 9 moves, of 0.1, 0.2, 0.2, 0.5, 1.2, 1.3, 0.5, 0.2 and 0.2 Å, and advances by (-1.8, 3.0) Å. A move of under 0.3 Å is the surface's own rearrangement, such as a dimer's flip. At its highest saddle it is mostly the surface's atoms that move."}, "sites_and_saddles_in_r²SCAN+rVV10": {"lowest site": {"nearest_neighbours_A": "2 S at 2.53, 1 S at 2.58, 1 Pt at 2.82, 1 Pt at 2.95, 1 Pt at 3.06", "height_over_the_clean_slab's_outermost_atom_A": 0.91, "most_displaced_atom_of_the_slab": "S, by 0.99 Å, with its neighbours 1 Pt at 2.38, 1 Pt at 2.44, 1 Y at 2.53 Å", "adatom's_Bader_charge_e": 1.89, "adatom's_Hirshfeld_moment_muB": 0.02, "cell's_moment_muB": 1.0, "highest_filled_and_lowest_empty_level_at_the_sampled_k_points_from_the_vacuum_eV": {"r²SCAN+rVV10": [-4.81, -4.44], "HSE06+D3(BJ)": [-5.14, -4.18]}, "atoms_around_the_adatom_A": "Y 0.00 0.00 0.00; S -0.78 2.39 -0.30; S 1.88 -1.33 -1.06; S -2.38 -0.94 -0.39; Pt 1.68 0.80 -2.11; Pt -2.09 1.00 -1.82; Pt -0.09 -2.21 -2.12; S -0.28 -0.04 -3.05; S 3.46 1.80 -0.98"}, "saddle of the hop": {"energy_over_the_lowest_site_eV": 0.441, "nearest_neighbours_A": "1 S at 2.50, 1 S at 2.61, 1 Pt at 2.63, 1 S at 2.74", "height_over_the_clean_slab's_outermost_atom_A": 1.23, "most_displaced_atom_of_the_slab": "S, by 0.95 Å, with its neighbours 1 Pt at 2.40, 1 Pt at 2.43, 1 Y at 2.50 Å", "adatom's_Bader_charge_e": 1.83, "adatom's_Hirshfeld_moment_muB": 0.12, "cell's_moment_muB": 1.0, "highest_filled_and_lowest_empty_level_at_the_sampled_k_points_from_the_vacuum_eV": {"r²SCAN+rVV10": [-4.03, -3.89], "HSE06+D3(BJ)": [-4.2, -3.61]}, "adatom's_rough_share_of_the_motion_along_the_path": 0.18, "atoms_around_the_adatom_A": "Y 0.00 0.00 0.00; S -1.94 1.43 -0.67; S 0.58 -2.17 -1.33; Pt 0.54 -0.10 -2.57; S 2.27 0.91 -1.23; S -2.85 -1.99 -1.00; Pt -3.11 0.02 -2.27; S -1.35 -0.95 -3.59; Pt -1.38 3.07 -2.32; S 0.34 1.98 -3.57; Pt -1.29 -3.07 -2.46"}, "other site 1": {"energy_over_the_lowest_site_eV": 0.112, "nearest_neighbours_A": "1 S at 2.48, 1 S at 2.55, 1 S at 2.59, 1 Pt at 2.79, 1 Pt at 3.20", "height_over_the_clean_slab's_outermost_atom_A": 1.2, "most_displaced_atom_of_the_slab": "S, by 1.01 Å, with its neighbours 1 Pt at 2.36, 1 Pt at 2.47, 1 Y at 2.48 Å", "adatom's_Bader_charge_e": 1.86, "adatom's_Hirshfeld_moment_muB": 0.05, "cell's_moment_muB": 1.0, "highest_filled_and_lowest_empty_level_at_the_sampled_k_points_from_the_vacuum_eV": {"r²SCAN+rVV10": [-4.59, -3.91]}, "atoms_around_the_adatom_A": "Y 0.00 0.00 0.00; S -1.09 2.14 -0.60; S 1.56 -1.59 -1.24; S -2.04 -1.39 -0.78; Pt 1.37 0.51 -2.37; Pt -2.30 0.64 -2.14; Pt -0.44 -2.47 -2.31; S -0.52 -0.35 -3.42; S 3.13 1.51 -1.22"}, "other site 2": {"energy_over_the_lowest_site_eV": 0.334, "nearest_neighbours_A": "1 S at 2.52, 1 S at 2.62, 1 Pt at 2.63, 1 S at 2.64", "height_over_the_clean_slab's_outermost_atom_A": 1.25, "most_displaced_atom_of_the_slab": "S, by 0.91 Å, with its neighbours 1 Pt at 2.42, 1 Pt at 2.43, 1 Y at 2.52 Å", "adatom's_Bader_charge_e": 1.81, "adatom's_Hirshfeld_moment_muB": 0.07, "cell's_moment_muB": 0.5, "atoms_around_the_adatom_A": "Y 0.00 0.00 0.00; S 2.08 1.24 -0.70; S -0.39 -2.25 -1.29; Pt -0.40 -0.21 -2.59; S -2.16 0.81 -1.28; Pt 3.28 -0.12 -2.32; S 1.49 -1.06 -3.61; Pt 1.51 2.94 -2.33; S 3.20 -2.20 -1.16; S -0.20 1.86 -3.61; S -0.33 3.93 -1.17"}, "rearranged structure": {"energy_over_the_lowest_site_eV": -1.426, "place": "beneath the surface", "nearest_neighbours_A": "2 S at 2.58, 1 S at 2.61, 1 Pt at 2.62", "height_over_the_clean_slab's_outermost_atom_A": -0.36, "most_displaced_atom_of_the_slab": "Pt, by 1.72 Å, with its neighbours 2 S at 2.27, 1 S at 2.38, 1 Y at 2.62 Å", "adatom's_Bader_charge_e": 1.96, "adatom's_Hirshfeld_moment_muB": 0.01, "cell's_moment_muB": 1.0, "highest_filled_and_lowest_empty_level_at_the_sampled_k_points_from_the_vacuum_eV": {"r²SCAN+rVV10": [-5.71, -5.15]}, "atoms_around_the_adatom_A": "Y 0.00 0.00 0.00; S -2.21 1.12 0.75; S 2.21 1.12 0.75; S 0.00 -2.53 0.62; Pt 0.00 -0.38 -2.59; S 0.00 1.96 -2.14; S 2.10 -1.21 -2.32; S -2.10 -1.21 -2.32; Pt -1.79 2.92 -0.80; Pt 1.79 2.92 -0.80; Pt 3.60 -0.10 -0.81; Pt -3.60 -0.10 -0.81; Pt 1.79 -3.16 -0.88; Pt -1.79 -3.16 -0.88; S 0.00 3.95 0.41; S 3.56 -2.17 0.38; S -3.56 -2.17 0.38"}}, "clean_surface": {"band_edges_on_a_Γ_centred_3x3_mesh_from_the_vacuum_eV": {"r²SCAN+rVV10": [-6.68, -4.6], "HSE06+D3(BJ)": [-7.04, -4.33]}, "the_same_at_the_k_points_of_the_adatom's_runs,_which_can_miss_the_edges": {"r²SCAN+rVV10": [-6.68, -4.6], "HSE06+D3(BJ)": [-7.08, -4.33]}}, "free_atom": {"moment_muB": {"r²SCAN+rVV10": 1.0, "rev-vdW-DF2": 1.0, "PBEsol": 1.0, "HSE06+D3(BJ)": 1.0}}, "notes_on_the_results": {"doubts": ["The search met a structure in which the atom has gone beneath the surface, or displaced or reacted with its atoms, and which is 1.43 eV lower in r²SCAN+rVV10. So any barriers are those of a metastable adatom, and the barrier to that structure, which wasn't calculated, may be lower.", "In r²SCAN+rVV10 a path between sites that is lower than the hop leads down into a rearranged structure, on the corrected potential. It wasn't counted as a hop, so the atom may well sink or react before it hops, and no rates are given.", "In r²SCAN+rVV10 the other site 2 has partly filled or nearly touching levels, so the energy and moment there may depend on the cell and the k-mesh, and no polaron was sought."]}, "run_times": ["r²SCAN+rVV10 scan of a sheet's lattice constant in our DFT code (3 atoms): 19 s on 8 vCPUs (AMD EPYC).", "r²SCAN+rVV10 relaxation of a clean slab in our DFT code (48 atoms): 124 s on 16 vCPUs (AMD EPYC).", "search for sites and paths on the learned potential PET-MAD-S v1.6.0 (49 atoms): 62 s on 8 vCPUs (Intel Xeon).", "r²SCAN+rVV10 single points that steer the search in our DFT code, 10 runs (49 atoms): 12 to 21 s each on one H100.", "search for sites and paths on the learned potential PET-OMat-S v1.0.0, corrected to the DFT points so far, 3 runs (49 atoms): 2,019 to 6,046 s each on 8 vCPUs (AMD EPYC, Intel Xeon).", "search for sites and paths on the learned potential PET-OMat-S v1.0.0, corrected to the DFT points so far, 4 runs (49 atoms): 2,206 to 4,370 s each on 16 vCPUs (AMD EPYC).", "r²SCAN+rVV10 points that settle a minimum, and its search for lower states, in our DFT code, 4 runs (49 atoms): 39 to 58 s each on one H100.", "r²SCAN+rVV10 points that settle a saddle, and its search for lower states, in our DFT code, 7 runs (49 atoms): 42 to 221 s each on one H100.", "r²SCAN+rVV10 single point of a clean slab, with the search for lower states, in our DFT code (48 atoms): 245 s on 16 vCPUs (AMD EPYC 9755).", "r²SCAN+rVV10 states of a free atom in our DFT code (1 atoms): 90 s on 8 vCPUs (AMD EPYC).", "r²SCAN+rVV10 single point of a clean slab, for its band edges, in our DFT code (48 atoms): 8 s on one H100.", "rev-vdW-DF2 scan of a sheet's lattice constant in our DFT code (3 atoms): 51 s on 8 vCPUs (Intel Xeon).", "rev-vdW-DF2 relaxation of a clean slab in our DFT code, 2 runs (48 atoms): 15 to 245 s each on 16 vCPUs (Intel Xeon).", "rev-vdW-DF2 single point of a clean slab, with the search for lower states, in our DFT code (48 atoms): 75 s on 16 vCPUs (AMD EPYC 9755).", "rev-vdW-DF2 states of a free atom in our DFT code (1 atoms): 65 s on 8 vCPUs (Intel Xeon).", "rev-vdW-DF2 points that settle a minimum, and its search for lower states, in our DFT code, 2 runs (49 atoms): 35 to 36 s each on one H100.", "rev-vdW-DF2 points that settle a saddle, and its search for lower states, in our DFT code, 2 runs (49 atoms): 43 to 49 s each on one H100.", "PBEsol scan of a sheet's lattice constant in our DFT code (3 atoms): 34 s on 8 vCPUs (Intel Xeon).", "PBEsol relaxation of a clean slab in our DFT code, 2 runs (48 atoms): 13 to 53 s each on 16 vCPUs (AMD EPYC, Intel Xeon).", "PBEsol single point of a clean slab, with the search for lower states, in our DFT code (48 atoms): 61 s on 16 vCPUs (AMD EPYC 9755).", "PBEsol states of a free atom in our DFT code (1 atoms): 35 s on 8 vCPUs (Intel Xeon).", "PBEsol points that settle a minimum, and its search for lower states, in our DFT code, 2 runs (49 atoms): 28 to 49 s each on one H100.", "PBEsol points that settle a saddle, and its search for lower states, in our DFT code, 2 runs (49 atoms): 34 to 40 s each on one H100.", "HSE06+D3(BJ) single point of a clean slab, with the search for lower states, in our DFT code (48 atoms): 33 s on one H100.", "HSE06+D3(BJ) states of a free atom in our DFT code (1 atoms): 163 s on 8 vCPUs (Intel Xeon).", "HSE06+D3(BJ) single point of a clean slab, for its band edges, in our DFT code (48 atoms): 9 s on one H100.", "HSE06+D3(BJ) single points, with the search for lower states, in our DFT code (49 atoms): 60 s on one H100."]}